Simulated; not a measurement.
{"formula": "VO2", "space_group": "P2_1/c", "property": "Bader charges", "method": {"name": "r²SCAN+U (U = 1 eV on V), with Bader's analysis of the density", "program": "our DFT code", "known_error": "In our tests on over 100 crystals, our DFT code's and VASP's mean charges of an element differed by 0.01 e in the median, and by about 0.3 e at most, in perchlorates, where our DFT code's match a calculation with all the electrons."}, "notes": ["A Bader charge is not an oxidation state: in a salt it's usually smaller, and in an alloy it also counts how the atoms share the space.", "Our own script averages the atoms' charges, and gives any maximum of the density on a bond between two like atoms of a non-metal or metalloid to those atoms.", "The remaining notes are on the crystal's structure and ground state.", "r²SCAN+U can choose the wrong magnetic order, or give one to a crystal that really has none.", "A U can give moments to a compound with one d electron that really has none, as it does the metal SrVO₃, and VO₂, whose ions really pair."], "caution": "The crystal's structure or ground state is in some doubt; see the notes after the results.", "values": {"mean_charges_e": {"V": 2.24, "O": -1.12}, "mean_basin_volumes_Å3": {"V": 6.9, "O": 11.4}}, "structure": {"cell": {"a": 5.362, "b": 4.458, "c": 5.351, "beta": 111.95}, "sites": [["V", "4e", 0.2482, 0.01, 0.2363], ["O", "4e", 0.1021, 0.7019, 0.4053], ["O", "4e", 0.4018, 0.2006, 0.6085]], "relaxed_in": "r²SCAN+U (U = 1 eV on V)", "starting_structure": "a measured one from the Crystallography Open Database"}, "ground_state": {"method": "r²SCAN+U", "program": "our DFT code", "energy_above_hull_meV_per_atom": 0, "magnetic_order": "ferromagnetic", "kind_of_order_is_decided_in_this_method": false}, "notes_on_the_results": {"notes": ["The remaining notes are on the crystal's structure and ground state.", "The magnetic order is undecided, since the lowest states are too close to rank with confidence.", "The gap depends on the order: in r²SCAN+U and on the same k-points, another state, with opposed spins and no net moment, has a gap that is 0.41 eV wider."]}, "run_times": {"this_property": ["Our DFT code, r²SCAN+U single point with Bader charges (12 atoms, 392 k-points, spin-polarised): 25 s on 16 vCPUs (Intel Xeon)."]}}